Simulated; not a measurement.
{"formula": "ZrSiO4", "space_group": "I4_1/amd", "property": "a dopant's or impurity's charge states, levels and formation energy", "of": {"defect": "Cd on Zr's site"}, "series": ["Guests on Zr's site in ZrSiO4 (I4_1/amd)", "Cd on Zr's site in different crystals"], "results": {"r²SCAN": {"method": {"name": "r²SCAN supercell at one k-point, searched from several starting structures in PBEsol, corrected for its size, and set against HSE06's band edges, with the energies of the states that are stable or nearly so from a larger supercell of 252 atoms", "program": "VASP 6.6.1 for the supercells and the alignment of the band edges, and our DFT code for the host's permittivities, gap in HSE06 and competing phases, with our own scripts for the search, the relaxations and the size correction", "known_error": "As it's run here, against 16 measured levels of s and p elements on a site (12 in Si or Ge), this method was 0.09 eV off on average, or 7% of the gap (34% at worst), where guessing mid-gap is 31% off. That passed our mark. It gave no value for 2 more. The tests of the method as it's run here weren't blind: the calculation, and our rules for which values count, were refined after results on those cases had been seen, though nothing was fitted to them. Localised holes have come out as much as 0.8 eV too deep, which for Zn in Ga₂O₃ was 108% of the measured depth. Formation energies were checked only for 8 interstitial 3d metals in Si, and were 0.43 eV (16%) from measured ones on average, and mostly too low.", "formation_energies": "They are VASP's, all lowered by 0.14 eV, which is our DFT code's difference from it on single points at a charge of −2, each with its own elements. That is because VASP's PAW files here are lighter."}, "values": {"host_band_gap_in_HSE06_eV": 6.45, "stable_charges": [0, -1, -2], "further_charges_may_be_stable": true, "transition_levels": [{"charges": "0/-1", "above_valence_band_eV": null, "below_conduction_band_eV": null}, {"charges": "-1/-2", "rests_on": "the carrier's orbital in the distorted cell without it, which avoids self-interaction", "above_valence_band_eV": 1.42, "below_conduction_band_eV": 5.03, "kind": "hole localised at the defect"}], "formation_energy_with_fermi_level_at_valence_band_top_eV": {"0": 5.45, "-1": 5.79, "-2": 7.22}, "formation_energy_with_fermi_level_in_mid_gap_eV": 0.77, "growth_for_these_energies": {"favours_the_defect": "most", "chemical_potentials_from_elements_at_0_K_eV": {"Cd": -1.59, "Zr": -9.21}, "in_equilibrium_with": ["O₂ gas at 1000 K and 1 bar", "solid CdSiO₃ from the Materials Project"]}, "unpaired_electrons": {"0": 0, "-1": 1, "-2": 0}, "capture_of_a_carrier": {"charge_before": -1, "captures": "electron", "zero_phonon_line_eV": 5.02, "relaxation_energy_eV": 1.06, "mean_phonon_energy_meV": 74, "huang_rhys_factor": 14.4, "classical_barrier_to_nonradiative_capture_eV": 3.69, "emission_peak_if_radiative_eV": 3.96, "emission_width_at_300_K_eV": 0.7}}, "bader_charges": {"method": "Bader's partition of r²SCAN's density in our DFT code, on VASP's structures and spins, in units of e. They are usually much smaller than formal charges.", "by_the_cell's_charge": {"+1": {"guest": 1.46, "atom_that_it_replaces": 2.77, "nearest_neighbours": [{"element": "O", "count": 7, "mean_charge": -1.34, "in_the_perfect_crystal": -1.52}]}, "0": {"guest": 1.44, "atom_that_it_replaces": 2.77, "nearest_neighbours": [{"element": "O", "count": 8, "mean_charge": -1.35, "in_the_perfect_crystal": -1.52}]}, "−2": {"guest": 1.45, "atom_that_it_replaces": 2.77, "nearest_neighbours": [{"element": "O", "count": 8, "mean_charge": -1.53, "in_the_perfect_crystal": -1.52}]}}}, "second_code": {"method": "Our DFT code repeated the stable states in r²SCAN as single points on VASP's structures and spins, with its own PAW files and its own energies of the elements. It then searched each for a lower electronic state, with the spin free and the atoms held. The structures, the band edges, any change in a larger supercell and any hydrogen-like estimate are taken from the first calculation, so those aren't checked. For a localised carrier only the closed shell at its structure was repeated, since its energy is taken from that.", "levels_above_valence_band": {"(−1/−2)": {"VASP_eV": 1.42, "dft_eV": 1.42, "difference_as_percent_of_the_gap": -0.1}}, "formation_energy_from_the_elements_in_mid_gap": {"VASP_eV": 8.54, "dft_eV": 8.39, "difference_as_percent": -1.7}, "search_by_charge": {"+1": "It found no state more than 0.05 eV lower.", "0": "It found no state more than 0.05 eV lower.", "−2": "It found no state more than 0.05 eV lower."}}}, "HSE06": {"method": {"name": "HSE06 supercell at one k-point, with the atoms relaxed from where r²SCAN left them after a search in PBEsol, and corrected for its size, with r²SCAN's changes of energy in a larger supercell of 252 atoms", "program": "Our DFT code, after the semilocal runs in VASP 6.6.1, with our own scripts for the search, the relaxations and the size correction", "known_error": "As it's run here, against 18 measured levels of s and p elements on a site (13 in Si or Ge), this method was 0.08 eV off on average, or 9% of the gap (36% at worst), and mostly too high, where guessing mid-gap is 32% off. That passed our mark. The tests of the method as it's run here weren't blind: the calculation, and our rules for which values count, were refined after results on those cases had been seen, though nothing was fitted to them. It usually binds a localised hole less deeply than the study in r²SCAN does."}, "values": {"host_band_gap_eV": 6.46, "stable_charges": null, "transition_levels": [{"charges": "+2/0", "above_valence_band_eV": null, "below_conduction_band_eV": null}, {"charges": "0/-2", "above_valence_band_eV": 1.01, "below_conduction_band_eV": 5.45}]}}, "DD-RSH-CAM": {"method": {"name": "DD-RSH-CAM supercell at one k-point, with the atoms relaxed from where r²SCAN left them after a search in PBEsol, and corrected for its size, with r²SCAN's changes of energy in a larger supercell of 252 atoms", "program": "Our DFT code, after the semilocal runs in VASP 6.6.1, with our own scripts for the search, the relaxations and the size correction", "known_error": "As it's run here, against 16 measured levels of s and p elements on a site (13 in Si or Ge), this method was 0.10 eV off on average, or 10% of the gap (42% at worst), and mostly too high, where guessing mid-gap is 31% off. That passed our mark. It gave no value for 2 more. The tests of the method as it's run here weren't blind: the calculation, and our rules for which values count, were refined after results on those cases had been seen, though nothing was fitted to them. Localised holes have come out over 1 eV too deep, which for Li in MgO is over 150% of the measured depth."}, "values": {"host_band_gap_eV": 8.0, "stable_charges": null, "transition_levels": [{"charges": "+2/0", "above_valence_band_eV": null, "below_conduction_band_eV": null}, {"charges": "0/-1", "above_valence_band_eV": 1.96, "below_conduction_band_eV": 6.04}, {"charges": "-1/-2", "above_valence_band_eV": 2.08, "below_conduction_band_eV": 5.92}], "capture_of_a_carrier": {"charge_before": -1, "captures": "electron", "zero_phonon_line_eV": 5.92, "relaxation_energy_eV": 1.48, "mean_phonon_energy_meV": 76, "huang_rhys_factor": 19.4, "classical_barrier_to_nonradiative_capture_eV": 3.34, "emission_peak_if_radiative_eV": 4.44, "emission_width_at_300_K_eV": 0.83}}}}, "agreement": "This defect has no settled list of stable charges in HSE06 or DD-RSH-CAM, so the functionals aren't compared on those, or on whether it has donor or acceptor levels. The one level that can be compared is (−1/−2): r²SCAN and DD-RSH-CAM put it 22% and 26% of the way up their gaps, and differ by 4% of the gap. Levels that aren't settled in r²SCAN, HSE06 and DD-RSH-CAM are left out of this comparison, and may differ more. These results aren't independent: the hybrids start from r²SCAN's structures and spins, or from each other's, and try no other charge, and r²SCAN takes HSE06's band edges.", "formation_energy_from_the_elements_in_mid_gap": {"about": "The guest comes from its element at 0 K, and any atom that it replaces returns to its own, so no compound limits their chemical potentials. The Fermi level is in the middle of HSE06's gap, and each method has its own lowest charge there. The elements have r²SCAN's structures and magnetic orders in each method, but for weak moments and moves worth under 0.05 eV, and any change that r²SCAN found in a larger supercell is added in each. Unless it's noted otherwise, the r²SCAN and rev-vdW-DF2 values are VASP's, shifted by our DFT code's difference from it on single points in r²SCAN. The HSE06 value comes from the same code and supercells as its levels, with no dispersion forces. The rev-vdW-DF2 value comes from single points in VASP on r²SCAN's structures and spins, at each charge within 0.5 eV of the lowest in r²SCAN. HSE06's and rev-vdW-DF2's formation energies haven't been checked against measurements. HSE06's value rests on elemental Zr, and a hybrid is poorly suited to a metal with partly filled d bands.", "r²SCAN": {"program": "VASP, shifted towards our DFT code", "charge": -2, "energy_eV": 8.39}, "HSE06": {"program": "our DFT code", "charge": -2, "energy_eV": 8.49, "by_charge_with_fermi_level_at_valence_band_top_eV": {"0": 12.93, "−2": 14.95}}, "rev-vdW-DF2": {"program": "VASP, shifted towards our DFT code", "charge": -2, "energy_eV": 8.26}, "agreement": {"on_the_sign": "they agree", "spread_eV": 0.23, "spread_as_percent_of_the_mean_size": 3}}, "explaining_quantities": {"about": "These are for the first supercell, and the charges that came out stable, except those whose energy is only an estimate. Each functional relaxes from the last one's structure, and stops once it's predicted to gain under 8 meV more (16 in r²SCAN, after its first step), so distances may be a few hundredths of an Å off its own minimum, or still the last one's. One k-point can split bonds that should be equal, by as much as 6% for a soft centre in a narrow gap, and so a splitting of that size doesn't show a real distortion. A guest's move off its site may be false too. Orbitals are Kohn–Sham ones at the supercell's one k-point, which misses the band edges, and count from that functional's own valence-band top with no correction for the cell's charge, so they aren't transition levels. The nearest atoms needn't all be bonded.", "host_band_edges_on_r²SCAN's_structure_with_the_mean_potentials_aligned": {"r²SCAN": {"valence_band_top_eV": 0.0, "conduction_band_bottom_eV": 5.23}, "HSE06": {"valence_band_top_eV": -0.82, "conduction_band_bottom_eV": 5.63}}, "host_static_permittivity_in_r²SCAN_principal_values": [11.9, 12.6, 12.6], "r²SCAN": {"moments_and_shares": "within VASP's atomic spheres", "nearest_atoms_of_the_replaced_atom_Å": {"O": [2.13, 2.13, 2.13, 2.13, 2.28, 2.28, 2.28, 2.28]}, "by_charge": {"+1": {"is_settled": false, "nearest_atoms_Å": {"O": [2.06, 2.14, 2.23, 2.28, 2.32, 2.36, 2.36], "Si": [2.86]}, "guest_off_its_site_Å": 0.3, "largest_move_of_a_host_atom_Å": 1.44, "the_cell's_moment_μB": 1, "moment_on_the_guest_μB": 0.03, "highest_filled_orbital": {"eV": 0.19, "percent_on_the_guest": 7}, "lowest_empty_orbital": {"eV": 0.59, "percent_on_the_guest": 5}}, "0": {"nearest_atoms_Å": {"O": [2.15, 2.16, 2.27, 2.27, 2.3, 2.39, 2.5, 2.6]}, "guest_off_its_site_Å": 0.23, "largest_move_of_a_host_atom_Å": 0.9, "the_cell's_moment_μB": 0, "highest_filled_orbital": {"eV": 0.05, "percent_on_the_guest": 2}, "lowest_empty_orbital": {"eV": 3.1, "percent_on_the_guest": 0}}, "-1": {"nearest_atoms_Å": {"O": [2.21, 2.22, 2.22, 2.23, 2.41, 2.41, 2.42, 2.55]}, "guest_off_its_site_Å": 0.04, "largest_move_of_a_host_atom_Å": 0.26, "percent_of_the_trapped_carrier_on_the_guest": 3}, "-2": {"nearest_atoms_Å": {"O": [2.22, 2.22, 2.22, 2.23, 2.46, 2.46, 2.46, 2.46]}, "guest_off_its_site_Å": 0.0, "largest_move_of_a_host_atom_Å": 0.18, "the_cell's_moment_μB": 0, "highest_filled_orbital": {"eV": 0.09, "percent_on_the_guest": 0}, "lowest_empty_orbital": {"eV": 5.24, "percent_on_the_guest": 0}}}}, "HSE06": {"moments_and_shares": "Hirshfeld's and Voronoi's, in our DFT code", "nearest_atoms_of_the_replaced_atom_Å": {"O": [2.14, 2.14, 2.14, 2.14, 2.27, 2.27, 2.27, 2.27]}, "by_charge": {"+2": {"is_settled": false, "nearest_atoms_Å": {"O": [2.05, 2.17, 2.19, 2.24, 2.33, 2.37, 2.47], "Si": [2.83]}, "guest_off_its_site_Å": 0.37, "largest_move_of_a_host_atom_Å": 1.56, "the_cell's_moment_μB": 2, "moment_on_the_guest_μB": 0.03, "highest_filled_orbital": {"eV": 0.16, "percent_on_the_guest": 6}, "lowest_empty_orbital": {"eV": 1.58, "percent_on_the_guest": 1}}, "0": {"is_settled": false, "nearest_atoms_Å": {"O": [2.15, 2.16, 2.27, 2.29, 2.29, 2.39, 2.52, 2.6]}, "guest_off_its_site_Å": 0.24, "largest_move_of_a_host_atom_Å": 0.95, "the_cell's_moment_μB": 0, "highest_filled_orbital": {"eV": 0.05, "percent_on_the_guest": 1}, "lowest_empty_orbital": {"eV": 5.43, "percent_on_the_guest": 0}}, "-2": {"is_settled": false, "nearest_atoms_Å": {"O": [2.23, 2.23, 2.23, 2.23, 2.46, 2.46, 2.46, 2.46]}, "guest_off_its_site_Å": 0.0, "largest_move_of_a_host_atom_Å": 0.19, "the_cell's_moment_μB": 0, "highest_filled_orbital": {"eV": 0.09, "percent_on_the_guest": 0}, "lowest_empty_orbital": {"eV": 6.45, "percent_on_the_guest": 0}}}}, "DD-RSH-CAM": {"moments_and_shares": "Hirshfeld's and Voronoi's, in our DFT code", "nearest_atoms_of_the_replaced_atom_Å": {"O": [2.14, 2.14, 2.14, 2.14, 2.27, 2.27, 2.27, 2.27]}, "by_charge": {"+2": {"is_settled": false, "nearest_atoms_Å": {"O": [2.05, 2.18, 2.2, 2.23, 2.35, 2.37, 2.5], "Si": [2.84]}, "guest_off_its_site_Å": 0.4, "largest_move_of_a_host_atom_Å": 1.59, "the_cell's_moment_μB": 2, "moment_on_the_guest_μB": 0.01, "highest_filled_orbital": {"eV": 0.12, "percent_on_the_guest": 4}, "lowest_empty_orbital": {"eV": 3.86, "percent_on_the_guest": 1}}, "0": {"is_settled": false, "nearest_atoms_Å": {"O": [2.16, 2.17, 2.27, 2.27, 2.31, 2.39, 2.54, 2.6]}, "guest_off_its_site_Å": 0.25, "largest_move_of_a_host_atom_Å": 0.98, "the_cell's_moment_μB": 0, "highest_filled_orbital": {"eV": 0.04, "percent_on_the_guest": 0}, "lowest_empty_orbital": {"eV": 7.4, "percent_on_the_guest": 0}}, "-1": {"is_settled": false, "nearest_atoms_Å": {"O": [2.21, 2.24, 2.25, 2.26, 2.38, 2.39, 2.42, 2.61]}, "guest_off_its_site_Å": 0.08, "largest_move_of_a_host_atom_Å": 0.3, "the_cell's_moment_μB": 1, "moment_on_the_guest_μB": 0.01, "highest_filled_orbital": {"eV": 0.07, "percent_on_the_guest": 2}, "lowest_empty_orbital": {"eV": 3.69, "percent_on_the_guest": 2}}, "-2": {"is_settled": false, "nearest_atoms_Å": {"O": [2.25, 2.25, 2.25, 2.25, 2.46, 2.46, 2.46, 2.46]}, "guest_off_its_site_Å": 0.0, "largest_move_of_a_host_atom_Å": 0.19, "the_cell's_moment_μB": 0, "highest_filled_orbital": {"eV": 0.08, "percent_on_the_guest": 0}, "lowest_empty_orbital": {"eV": 7.96, "percent_on_the_guest": 0}}}}}, "structure": {"host": {"relaxed_in": "r²SCAN", "relaxed_by": "our DFT code", "origin_choice": 2, "cell": {"a": 6.623, "c": 5.988}, "sites": [["Zr", "4a", 0, 0.75, 0.125], ["Si", "4b", 0, 0.25, 0.375], ["O", "16h", 0, 0.066, 0.1958]], "starting_structure": "a measured one from the Crystallography Open Database"}, "defect_in_r²SCAN": {"supercell_vectors_Å": [[6.623, -6.623, 5.988], [6.623, 6.623, 5.988], [-6.623, -6.623, 5.988]], "the_16_nearest_atoms_from_the_guest_by_charge_Å": {"+1, not settled": [["O", 0.1, -2.05, 0.24], ["O", 0.4, 1.8, -1.07], ["O", -2.14, 0.26, -0.58], ["O", -1.23, 0.23, 1.91], ["O", 1.34, 0.24, 1.88], ["O", 2.28, 0.17, -0.59], ["O", 0.06, -1.0, -2.14], ["Si", 0.07, 0.2, 2.85], ["O", -0.06, 1.63, -2.39], ["Si", 0.07, 0.12, -3.23], ["Si", 0.08, -3.19, 1.34], ["Zr", 0.08, -3.04, -1.66], ["Zr", -3.21, 0.23, 1.3], ["Zr", 3.33, 0.22, 1.3], ["Si", -3.29, 0.21, -1.69], ["O", -3.23, -1.88, 0.9]], "0": [["O", -2.09, 0.16, -0.5], ["O", 0.23, -2.13, 0.26], ["O", 0.15, 2.26, 0.21], ["O", 1.86, 0.58, -1.18], ["O", -1.14, 0.09, 2.0], ["O", 1.47, 0.08, 1.89], ["O", 0.13, -1.25, -2.16], ["O", 0.87, 1.21, -2.14], ["Si", 0.19, 0.09, 2.9], ["Si", 0.3, -0.07, -3.18], ["Zr", -3.13, 0.12, 1.39], ["Si", 0.19, -3.27, 1.38], ["Si", -3.23, 0.11, -1.61], ["Zr", 0.17, -3.24, -1.6], ["Si", 0.16, 3.39, 1.35], ["Zr", 3.49, 0.12, 1.5]], "-1": [["O", 0.02, -2.18, 0.35], ["O", -2.18, 0.03, -0.43], ["O", 2.18, 0.04, -0.44], ["O", 0.02, 2.21, 0.28], ["O", 0.02, -1.24, -2.06], ["O", -1.29, 0.01, 2.04], ["O", 1.31, 0.01, 2.04], ["O", -0.08, 1.3, -2.19], ["Si", 0.01, 0.01, 2.97], ["Si", 0.0, -0.07, -3.12], ["Zr", -3.27, 0.02, 1.44], ["Zr", 3.29, 0.02, 1.44], ["Zr", 0.02, -3.29, -1.51], ["Si", 0.01, 3.33, 1.44], ["Si", 0.01, -3.32, 1.46], ["Si", -3.33, 0.01, -1.53]], "-2": [["O", 2.19, 0.0, -0.39], ["O", 0.0, -2.19, 0.39], ["O", -2.19, 0.0, -0.38], ["O", 0.0, 2.19, 0.38], ["O", 0.0, -1.3, -2.09], ["O", 1.3, 0.0, 2.09], ["O", -1.3, 0.0, 2.09], ["O", 0.0, 1.3, -2.09], ["Si", 0.0, 0.0, -3.02], ["Si", 0.0, 0.0, 3.02], ["Zr", 0.0, -3.27, -1.48], ["Zr", 3.27, 0.0, 1.48], ["Zr", -3.27, 0.0, 1.48], ["Zr", 0.0, 3.27, -1.48], ["Si", 0.0, -3.34, 1.5], ["Si", 3.34, 0.0, -1.49]]}}}, "notes": {"on all the methods": ["Charges from +2 to −4 were calculated, in a supercell of 96 atoms whose images lie 11.1 Å apart. There, at one mean-value k-point, away from Γ, VASP relaxed 76 defect structures with PBEsol, and then, with r²SCAN, the best at each charge that the defect held. A relaxation stops, often at its first step in the second functional, once it is predicted to gain under 4 meV more in the first or 8 meV in the second (16 after its first step), and that gain is counted. One that runs out of steps may have up to 50 meV left. The size correction (after Kumagai and Oba) uses a static permittivity of 11.9 to 12.6 by axis. Of the structures in PBEsol, 40 began from random distortions, at charges of +2, +1, 0 and −2, and 35 of these came to no usable end. Where PBEsol left other forms near the best there, the lowest few were relaxed in r²SCAN too. Last, two in PBEsol began from the best structure of a nearby charge. That stage found no clearly lower state that is counted.", "This Cd has no valence electron left to give once the defect's charge is −2, so at 0 the further holes are on the host's atoms.", "Only the nearest neighbours are listed, so longer bonds may be left out.", "Every value leaves out spin–orbit coupling, which in r²SCAN hardly changes the host's gap.", "The host was relaxed with its symmetry kept. On a coarser k-mesh that both codes took, VASP's gap with the supercell's PAW files differs from our DFT code's in HSE06 by +0.007 eV (+0.1%), and in DD-RSH-CAM by +0.024 eV (+0.3%).", "DD-RSH-CAM's share of exact exchange comes from the electronic permittivity in r²SCAN, and wasn't made self-consistent. Fitted to the screening in the random-phase approximation on r²SCAN's bands, its inverse range is 1.47 Å⁻¹.", "The search can still miss a lower structure. In 91 settled defects of a random sample, twelve further random starting structures at each charge that they held lowered the least energy at some Fermi level by over 0.1 eV in 11, in r²SCAN's first supercell. The median of those falls was 0.4 eV (17% of the gap), and the largest 1.9 eV. Counting unstable charges too, 27 of 424 states fell by over 0.1 eV. This record's values include no such further random structures.", "To scale any error here, 0.1 eV is 1.6% of this crystal's gap in HSE06. The tests and other runs of ours that the methods' notes cite mostly used earlier builds of the programs."], "on r²SCAN": ["Aligned by the mean electrostatic potential, HSE06's valence-band top lies 0.82 eV below r²SCAN's, and its conduction-band bottom 0.40 eV above r²SCAN's, whose gap is 5.23 eV with the supercell's settings. Unless it is said below, a deep level stays put while those edges move, so its depth changes by that edge's shift.", "With r²SCAN, VASP also relaxed the states that are stable or nearly so in a larger supercell, of 252 atoms whose images lie 14.5 Å apart, and corrected them likewise. That changed their energies by −0.05 eV at +1, 0.00 eV at 0, +0.01 eV at −1 with the hole trapped and +0.06 eV at −2. The results include those changes, while the structures and the relaxation that follows a capture are the first cell's. Any other charge takes the change of the nearest one that was repeated without a trapped carrier. Counting from the valence-band top, the first cell alone gave (+1/0) at 0.06 eV; (0/−1) unsettled at 0.34 eV; (−1/−2) at 1.38 eV. Not all of that is settled.", "The level (0/−1) isn't settled, since if the localised hole comes out too deep, it comes out too near the valence band. The crossing (0/−2) doesn't depend on that, and lies 0.89 eV above the valence-band top. At the level (−1/−2) the hole is localised on a single O (one with 1 Cd, 1 Si and 1 Zr neighbours). Its energy is taken from the orbital that it empties, in the distorted cell with that orbital filled, since r²SCAN would spread it out, and moves with the valence-band top from r²SCAN to HSE06.", "At a charge of −2, it has 8 O at 2.22 to 2.46 Å, where Zr had 8 O at 2.14 to 2.27 Å. At a charge of 0, it has 8 O at 2.15 to 2.60 Å, where Zr had 8 O at 2.14 to 2.27 Å, and 2 O atoms have moved 0.7 to 0.9 Å off their sites, and two O have formed a bond of 1.51 Å. At a charge of +1, with one unpaired electron and 56% of the atoms' spin on two O, it has 7 O at 2.06 to 2.36 Å, where Zr had 8 O at 2.14 to 2.27 Å (of which 1 O is now 2.89 Å away), and lies 0.3 Å off the site, and one O atom has moved 1.4 Å off its site, and two O have formed a bond of 1.40 Å. At a charge of −1 the defect has the localised hole. 65% of its orbital is on one O, with 17% in all on two more O nearby. The first O's bond to Si, of 1.60 Å, lengthens by 0.05 Å, its bond to Zr, of 2.06 Å, lengthens by 0.16 Å, and its bond to Cd, of 2.46 Å, lengthens by 0.09 Å.", "At a charge of −1 the defect can capture an electron from the conduction-band bottom, which frees 5.02 eV. The atoms then move, by 1.8 amu^½ Å in mass-weighted distance, and give 1.06 eV to phonons, so the emission peaks at 3.96 eV. Of that relaxation, 0.36 eV is the correction for the cell's size, mostly for the ions' polarisation beyond it. The motion and its forces are only those within the cell. By the forces that set off that motion, the phonons' mean energy is 74 meV, and so the Huang–Rhys factor is 14. That makes the band 0.66 eV wide at half its height in the cold, and 0.70 eV at 300 K. The two states' parabolas cross 3.7 eV up, which is the classical barrier to capture without light. Any error in HSE06's gap passes into these energies. Stiff modes rule the phonons' mean energy, so the Huang–Rhys factor is a lower bound. The electron is taken from its band's edge, though by this method it first traps itself in this crystal, by 0.57 eV, which would lower the zero-phonon line by as much. In our tests of an earlier version of this method in GaN, emission peaks were 0.15 to 0.9 eV too low, or 4 to 26% of its gap.", "At a charge of +1, but for the move of the valence-band top to HSE06's, holes are bound hardly more deeply than in the perfect crystal, if at all, and may lie on the host. So that charge isn't counted. By this method a hole also traps itself in the perfect crystal, by 0.32 eV, so no more than the rest of its depth binds it to the defect. Whether a charge more positive than 0 is stable isn't known, since that turns on an energy that this method can't give.", "These numbers aren't settled, and are only for information. With the Fermi level at the valence-band top, the formation energy came out at 5.34 eV at a charge of +1. Counted from the valence-band top, the runs put the level (+1/0) at 0.10 eV and the level (0/−1) at 0.35 eV.", "O₂ is taken as no richer than at 1000 K and 1 bar, and all else is at 0 K. With the Fermi level less than 2.84 eV below the conduction-band bottom its energy is below zero, so it would form until it had pushed the Fermi level back.", "The charge −1 may not be stable, since its hole moves with a band edge that may lie far beyond HSE06's. HSE06 often makes so wide a gap too narrow, by a few tenths of an eV or, in the widest, by over 2 eV, so levels may lie further from one edge or both than is given, and one just inside the true gap may be missed. The edges' error also passes into the formation energies of charged states, and of those with a shallow or localised carrier.", "The chemical potentials rest on energies at 0 K in r²SCAN, by our DFT code, of the elements, the host and any competing phases, each relaxed within its symmetry and searched for lower magnetic states in small cells. Those phases were picked from lists of known and predicted crystals by earlier calculations and learned potentials' estimates, so one may have been missed. Unmeasured cells that seem to be only the host with a little of the guest weren't counted.", "The formation energy depends only on the difference between the two chemical potentials, and other pairs may give the same.", "Between the charges +1 and 0 this Cd's Bader charge changes by only 0.02 e, so the carriers that make that difference probably lie mostly on the host's atoms.", "Between the charges 0 and −2 this Cd's Bader charge changes by only 0.01 e, so the carriers that make that difference probably lie mostly on the host's atoms."], "on HSE06": ["Our DFT code then relaxed the perfect cell and six of the defect's structures in HSE06, on the same lattice. The perfect cell's atoms moved by up to 0.01 Å, which gained 0.01 eV, and the defect's structures were given the same moves beforehand. The valence-band top and the gap of 6.46 eV are HSE06's by our DFT code for the crystal's own cell, whose atoms were relaxed likewise, but on a k-mesh and with its symmetry kept. That widened the gap by 0.01 eV.", "The study in r²SCAN has these doubts. At a charge of +1, but for the move of the valence-band top to HSE06's, holes are bound hardly more deeply than in the perfect crystal, if at all, and may lie on the host. So that charge isn't counted. By this method a hole also traps itself in the perfect crystal, by 0.32 eV, so no more than the rest of its depth binds it to the defect. Whether a charge more positive than 0 is stable isn't known, since that turns on an energy that this method can't give. The hybrid started only from its structures, so a level beside a charge of +1 isn't settled here either.", "At each structure's end our DFT code searched for a lower electronic state, with the net spin free. The atoms were held in that search, so it can miss a state that is lower only once they have moved. For the states that count it found none more than 0.03 eV lower.", "With r²SCAN, VASP also relaxed the states that are stable or nearly so in a larger supercell, of 252 atoms whose images lie 14.5 Å apart, and corrected them likewise. That changed their energies by −0.05 eV at +1, 0.00 eV at 0, +0.01 eV at −1 and +0.06 eV at −2. HSE06 wasn't run in that cell, and its energies at those charges are given the same changes. Any other charge takes the change of the nearest one that was repeated without a trapped carrier. Where its own hole is spread and not trapped, that state takes the change of the one without it.", "As the Fermi level rises through the gap, the defect's charge seems to go from +2 to 0, then −2. (+2/0) isn't settled, and came out 0.31 eV above the valence-band top and 6.15 eV below the conduction-band bottom. It takes more than one electron at once, but there the charge +1 lies 0.04 eV higher, so near that a negative U isn't shown. (0/−2) lies 1.01 eV above the valence-band top and 5.45 eV below the conduction-band bottom. It takes more than one electron at once, but there the charge −1 lies 0.04 eV higher, so near that a negative U isn't shown.", "Counting from the valence-band top, the study from r²SCAN's energies, in HSE06's gap of 6.45 eV on r²SCAN's structure, has (+1/0) at 0.10 eV; (0/−1) unsettled at 0.35 eV; (−1/−2) at 1.42 eV. That study's energy at a charge of −1 isn't plain r²SCAN's, whose self-interaction tends to spread a carrier. The trapped hole's energy is taken from its orbital, as calculated in the same structure without that carrier. Not all of that study's levels are settled.", "At a charge of −2, it has 8 O at 2.23 to 2.46 Å, where Zr had 8 O at 2.14 to 2.27 Å. At a charge of 0, it has 8 O at 2.15 to 2.60 Å, where Zr had 8 O at 2.14 to 2.27 Å, and one O atom has moved 0.9 Å off its site, and two O have formed a bond of 1.45 Å. At a charge of +2, with two unpaired electrons and 82% of the atoms' spin on three O, it has 7 O at 2.05 to 2.47 Å, where Zr had 8 O at 2.14 to 2.27 Å (of which 1 O is now 2.93 Å away), and lies 0.4 Å off the site, and one O atom has moved 1.6 Å off its site, and two O have formed a bond of 1.31 Å.", "The defect's own relaxation in HSE06 gained 0.51 eV at +2, 0.27 eV at +1, 0.06 eV at 0, 0.01 eV at −1 and 0.01 eV at −2. With self-interaction taken out, the study in r²SCAN traps a hole 1.42 eV from the valence-band top, at a charge of −1. Methods can differ by half an eV or more on such a carrier, even on one structure.", "The following capture's numbers are only for information, and aren't settled, since one of its two states isn't counted as stable. At a charge of 0 the defect can capture an electron from the conduction-band bottom, which frees 5.40 eV. The atoms then move, by 6.8 amu^½ Å in mass-weighted distance, and give 4.83 eV to phonons, so the emission peaks at 0.58 eV. Of that relaxation, 0.32 eV is the correction for the cell's size, mostly for the ions' polarisation beyond it. The motion and its forces are only those within the cell. By the forces that set off that motion, the phonons' mean energy is 75 meV, and so the Huang–Rhys factor is 64. That makes the band 1.42 eV wide at half its height in the cold, and 1.50 eV at 300 K. The two states' parabolas cross 0.02 eV up, which is the classical barrier to capture without light. Any error in HSE06's gap passes into these energies. This capture is at the level (0/−1), 1.05 eV above the valence-band top and 5.40 eV below the conduction-band bottom. That isn't among the levels above, since the state at a charge of −1 misses being stable by 0.04 eV where it comes nearest. In that state, with one unpaired electron and 65% of the atoms' spin on one O, it has 8 O at 2.21 to 2.56 Å, where Zr had 8 O at 2.14 to 2.27 Å.", "HSE06 often makes so wide a gap too narrow, by a few tenths of an eV or, in the widest, by over 2 eV, so levels may lie further from one edge or both than is given, and one just inside the true gap may be missed.", "The search can miss holes that are trapped on separate anions, and the hybrid was given a further start for them only where its notes say so, on one choice of atoms. So a state with several holes may lie lower than any here, by some tenths of an eV or more, which would move or add levels on the valence band's side."], "on DD-RSH-CAM": ["Our DFT code then relaxed the perfect cell and six of the defect's structures in DD-RSH-CAM, on the same lattice. The perfect cell's atoms moved by up to 0.01 Å, which gained 0.12 eV, and the defect's structures were given the same moves beforehand. The valence-band top and the gap of 8.00 eV are DD-RSH-CAM's by our DFT code for the crystal's own cell, whose atoms were relaxed likewise, but on a k-mesh and with its symmetry kept. That narrowed the gap by 0.01 eV. DD-RSH-CAM's share of exact exchange falls from 100% at short range to 26% at long range, which is the inverse of the crystal's electronic permittivity, and is half way between at 0.3 Å. Where a band edge is made of d levels whose shell isn't full, DD-RSH-CAM's gap can be far too wide: by 1 to 3 eV in the monoxides from MnO to NiO (Liu et al., 2020, J. Phys.: Condens. Matter 32, 015502). In our tests it is 0.7 eV too wide in TiO₂, whose shell is empty, and in LiCoO₂, whose cobalt has no moment, it is 6.5 eV where HSE06 gives 4.2.", "The study in r²SCAN has these doubts. At a charge of +1, but for the move of the valence-band top to HSE06's, holes are bound hardly more deeply than in the perfect crystal, if at all, and may lie on the host. So that charge isn't counted. By this method a hole also traps itself in the perfect crystal, by 0.32 eV, so no more than the rest of its depth binds it to the defect. Whether a charge more positive than 0 is stable isn't known, since that turns on an energy that this method can't give. The hybrid started only from its structures, so a level beside a charge of +1 isn't settled here either.", "At each structure's end our DFT code searched for a lower electronic state, with the net spin free. The atoms were held in that search, so it can miss a state that is lower only once they have moved. For the states that count it found none more than 0.03 eV lower.", "With r²SCAN, VASP also relaxed the states that are stable or nearly so in a larger supercell, of 252 atoms whose images lie 14.5 Å apart, and corrected them likewise. That changed their energies by −0.05 eV at +1, 0.00 eV at 0, +0.01 eV at −1 and +0.06 eV at −2. DD-RSH-CAM wasn't run in that cell, and its energies at those charges are given the same changes. Any other charge takes the change of the nearest one that was repeated without a trapped carrier. Where its own hole is spread and not trapped, that state takes the change of the one without it.", "As the Fermi level rises through the gap, the defect's charge seems to go from +2 to 0, then −1, then −2. (+2/0) isn't settled, and came out 1.51 eV above the valence-band top and 6.49 eV below the conduction-band bottom. It takes more than one electron at once, but there the charge +1 lies 0.01 eV higher, so near that a negative U isn't shown. (0/−1) lies 1.96 eV above the valence-band top and 6.04 eV below the conduction-band bottom. (−1/−2) lies 2.08 eV above the valence-band top and 5.92 eV below the conduction-band bottom.", "Counting from the valence-band top, the study from r²SCAN's energies, in HSE06's gap of 6.4 eV, has (+1/0) at 0.10 eV; (0/−1) unsettled at 0.35 eV; (−1/−2) at 1.42 eV. That puts (+1/0) 6.34 eV and (−1/−2) 5.02 eV below HSE06's conduction-band bottom. That study's energy at a charge of −1 isn't plain r²SCAN's, whose self-interaction tends to spread a carrier. The trapped hole's energy is taken from its orbital, as calculated in the same structure without that carrier. Not all of that study's levels are settled.", "At a charge of −2, it has 8 O at 2.25 to 2.46 Å, where Zr had 8 O at 2.15 to 2.26 Å. At a charge of −1, with one unpaired electron and 79% of the atoms' spin on one O, it has 8 O at 2.21 to 2.61 Å, where Zr had 8 O at 2.15 to 2.26 Å. At a charge of 0, it has 8 O at 2.16 to 2.60 Å, where Zr had 8 O at 2.15 to 2.26 Å, and one O atom has moved 1.0 Å off its site, and two O have formed a bond of 1.43 Å. At a charge of +2, with two unpaired electrons and 90% of the atoms' spin on three O, it has 6 O at 2.05 to 2.37 Å, where Zr had 8 O at 2.15 to 2.26 Å (of which 2 O are now 2.50 to 2.96 Å away), and lies 0.4 Å off the site, and one O atom has moved 1.6 Å off its site, and two O have formed a bond of 1.28 Å.", "The defect's own relaxation in DD-RSH-CAM gained 1.03 eV at +2, 0.54 eV at +1, 0.16 eV at 0, 0.07 eV at −1 and 0.02 eV at −2. With self-interaction taken out, the study in r²SCAN traps a hole 1.42 eV from the valence-band top, at a charge of −1. Methods can differ by half an eV or more on such a carrier, even on one structure.", "At a charge of −1 the defect can capture an electron from the conduction-band bottom, which frees 5.92 eV. The atoms then move, by 2.3 amu^½ Å in mass-weighted distance, and give 1.48 eV to phonons, so the emission peaks at 4.44 eV. Of that relaxation, 0.38 eV is the correction for the cell's size, mostly for the ions' polarisation beyond it. The motion and its forces are only those within the cell. By the forces that set off that motion, the phonons' mean energy is 76 meV, and so the Huang–Rhys factor is 19. That makes the band 0.79 eV wide at half its height in the cold, and 0.83 eV at 300 K. The two states' parabolas cross 3.3 eV up, which is the classical barrier to capture without light. Any error in DD-RSH-CAM's gap passes into these energies. Stiff modes rule the phonons' mean energy, so the Huang–Rhys factor is a lower bound. This hybrid's light, as it's calculated here, wasn't checked against measurement.", "The charge −1 is stable by only 0.06 eV, which is within this method's error, so it may not be stable at all.", "The search can miss holes that are trapped on separate anions, and the hybrid was given a further start for them only where its notes say so, on one choice of atoms. So a state with several holes may lie lower than any here, by some tenths of an eV or more, which would move or add levels on the valence band's side."]}, "run_times": ["HSE06 single point, with a search for lower states, in our DFT code, 2 runs (96 atoms): 385 to 1,716 s each on 8 vCPUs (AMD EPYC, Intel Xeon).", "HSE06 relaxation, with a search for lower states, in our DFT code, 8 runs (96 atoms): 219 to 10,409 s each on 8 vCPUs (AMD EPYC, Intel Xeon).", "HSE06 band edges of the host in our DFT code (12 atoms): 14 s on 16 vCPUs (AMD EPYC).", "HSE06 relaxation of the host's own cell in our DFT code (12 atoms): 37 s on 8 vCPUs (Intel Xeon).", "HSE06 band edges of the host in our DFT code (12 atoms): 145 s on 8 vCPUs (Intel Xeon).", "DD-RSH-CAM single point, with a search for lower states, in our DFT code, 2 runs (96 atoms): 367 to 680 s each on 8 vCPUs (AMD EPYC, Intel Xeon).", "DD-RSH-CAM relaxation, with a search for lower states, in our DFT code, 7 runs (96 atoms): 500 to 7,929 s each on 8 vCPUs (AMD EPYC, Intel Xeon).", "DD-RSH-CAM band edges of the host in our DFT code (12 atoms): 18 s on 16 vCPUs (AMD EPYC).", "DD-RSH-CAM relaxation of the host's own cell in our DFT code (12 atoms): 68 s on 8 vCPUs (AMD EPYC).", "DD-RSH-CAM band edges of the host in our DFT code (12 atoms): 216 s on 8 vCPUs (Intel Xeon).", "HSE06 single point of a reference in our DFT code, 2 runs (2 atoms): 36 to 41 s each on 8 vCPUs (AMD EPYC).", "r²SCAN single point, with a search for lower states, in our DFT code, 5 runs (96 atoms): 43 to 95 s each on 8 vCPUs (AMD EPYC, Intel Xeon).", "r²SCAN single point of a reference in our DFT code, 2 runs (2 atoms): 3 to 8 s each on 8 vCPUs (AMD EPYC).", "G₀W₀ of the host in our DFT code (12 atoms): 8 s on 16 vCPUs (AMD EPYC).", "G₀W₀ of a doped supercell in our DFT code (96 atoms): 303 s on 16 vCPUs (Intel Xeon)."]}